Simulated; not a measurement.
{"formula": "Sc2HfCuAu2Zn3", "space_group": "Amm2", "property": "electric field gradients and quadrupole couplings", "method": {"name": "r²SCAN", "program": "dft", "known_error": "These runs use's own PAW data, which differ from the ground state's."}, "notes": ["The gradients are for atoms at rest. Vzz is the tensor's principal value of largest size. A coupling is the size of eQVzz/h, for the isotope's tabulated quadrupole moment Q (Stone, IAEA, INDC(NDS)-0833, 2021). A site's number counts its element's sites in the structure's order.", "Spin–orbit coupling is left out, which can move the gradients at and beside Hf and Au. In our tests it moved some heavy elements' by next to nothing, and Bi's in Bi₂Se₃ by over half."], "caution": "Some of these results are doubtful; see the notes after them.", "values": {"sites": {"Sc": {"Vzz_1e21_V_per_m2": 2.05, "asymmetry": 0.61, "isotope": "45Sc", "quadrupole_coupling_size_MHz": 10.9, "highest_NQR_line_MHz": 2.24}, "Hf": {"Vzz_1e21_V_per_m2": 10.8, "asymmetry": 0.11, "isotope": "177Hf", "quadrupole_coupling_size_MHz": 881, "highest_NQR_line_MHz": 189}, "Cu": {"Vzz_1e21_V_per_m2": 1.11, "asymmetry": 0.93, "isotope": "63Cu", "quadrupole_coupling_size_MHz": 5.92, "highest_NQR_line_MHz": 3.36}, "Au": {"Vzz_1e21_V_per_m2": 24.6, "asymmetry": 0.49, "Vzz_axis": "along a", "isotope": "197Au", "quadrupole_coupling_size_MHz": 326, "highest_NQR_line_MHz": 169}, "Zn1": {"Vzz_1e21_V_per_m2": 0.95, "asymmetry": 0.58, "isotope": "67Zn", "quadrupole_coupling_size_MHz": 2.82, "highest_NQR_line_MHz": 0.799}, "Zn2": {"Vzz_1e21_V_per_m2": -2.57, "asymmetry": 0.02, "isotope": "67Zn", "quadrupole_coupling_size_MHz": 7.59, "highest_NQR_line_MHz": 2.28}}}, "structure": {"cell": {"a": 3.54, "b": 12.364, "c": 7.106}, "sites": [["Sc", "4d", 0, 0.1995, 0], ["Hf", "2a", 0, 0, 0.4008], ["Cu", "2a", 0, 0, 0.7959], ["Au", "4e", 0.5, 0.1663, 0.3014], ["Zn", "2b", 0.5, 0, 0.047], ["Zn", "4e", 0.5, 0.1244, 0.677]], "relaxed_in": "r²SCAN", "starting_structure": "a calculated one from the Open Quantum Materials Database"}, "ground_state": {"method": "r²SCAN", "program": "dft", "energy_above_hull_meV_per_atom": 17, "magnetic_order": "none"}, "notes_on_the_results": {"notes": ["By Löwdin's projections in the DFT code, Au's d orbitals hold 9.54 electrons, and dxy + dx²−y² − (dxz + dyz)/2 − dz² is 0.00, with z along the axis of Vzz. These counts move charge from anions to cations, so they compare only between sites with like neighbours, and to about 0.03 electron. A positive imbalance makes Vzz more positive, but uneven p orbitals, which aren't counted, often outweigh it.", "The gradient at Au is less sure than the known error says. Those of linear gold(I) were 11 to 38% too small, and those of square-planar gold(III) up to 1.9 mm/s off, most of all where the measured one is near zero.", "At Sc, Hf, Cu, Zn1 and Zn2, a coarser mesh of k-points may change the gradient by up to a quarter, or by 0.04 × 10²¹ V/m² where it is small.", "Where the asymmetry is near 1, Vzz's sign and axis say little."]}, "run_times": {"this_property": ["r²SCAN single point with electric field gradients (9 atoms, 2,688 k-points): 85 s on 16 vCPUs (Intel Xeon).", "r²SCAN single point with electric field gradients on a coarser k-mesh as a check (9 atoms, 1,248 k-points): 1.9 min on 4 vCPUs (Intel Xeon).", "r²SCAN single point (9 atoms, 576 k-points): 92 s on 4 vCPUs (AMD EPYC).", "Together these used 37 vCPU-minutes."]}}